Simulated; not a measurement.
{"formula": "LiTl2Np3O12", "space_group": "R-3m", "property": "Mössbauer parameters", "of": {"nucleus": "237Np"}, "method": {"name": "r²SCAN", "program": "dft", "known_error": "In our tests its isomer shifts missed 6 measured ones by 6 mm/s on average, of a range of 92."}, "notes": ["The parameters are for atoms at rest. They are calculated with harder PAW data than usual. Velocities are for the γ ray of 59.54 keV. The coupling is eQVzz, for the ground level's tabulated quadrupole moment Q of +3886 mb (Stone, IAEA, INDC(NDS)-0833, 2021).", "The isomer shift is against NpAl₂, from the density at the nucleus by a straight line that is fitted to the measured shifts of 6 sites. So few sites, of which only one is in a metal, make the known error itself unsure. The one of Np(VI) was missed by 16 mm/s when it was left out of the fit. We haven't compared this nucleus's calculated couplings with measured ones.", "Spin–orbit coupling is left out, which can move the gradients at and beside Tl and Np. In our tests it moved some heavy elements' by next to nothing, and Bi's in Bi₂Se₃ by over half.", "The remaining notes are on the crystal's structure and ground state.", "The ground state's two gaps alone don't show whether spin–orbit coupling has inverted the bands.", "Where empty 5f levels set the gap, that in r²SCAN can be far narrower than a hybrid functional's, and we haven't tested it against measurement.", "With spin–orbit coupling a gap in r²SCAN is usually too narrow, unless the bands are inverted, so it needn't be nearer the real one than the gap without."], "values": {"sites": {"Np": {"isomer_shift_mm_per_s": -80, "quadrupole_coupling_mm_per_s": 238.9, "Vzz_1e21_V_per_m2": 122, "asymmetry": 0.3, "Vzz_axis": "towards a neighbouring O"}}}, "structure": {"cell": {"a": 7.844, "c": 17.142}, "sites": [["Li", "3a", 0, 0, 0], ["Tl", "6c", 0, 0, 0.39], ["Np", "9d", 0.5, 0, 0.5], ["O", "18h", 0.1263, 0.8737, 0.9335], ["O", "18h", 0.1326, 0.8674, 0.1941]], "relaxed_in": "r²SCAN", "starting_structure": "a calculated one from the Alexandria database"}, "ground_state": {"method": "r²SCAN", "program": "dft", "energy_above_hull_meV_per_atom": 87, "magnetic_order": "none"}, "run_times": {"this_property": ["r²SCAN single point with electric field gradients (18 atoms, 5×5×5 k-mesh, 800 eV cutoff): 84 s on 4 vCPUs (Intel Xeon)."]}}